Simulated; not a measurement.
{"formula": "Ag4Zn4Al", "space_group": "I4/mmm", "property": "orbital make-up of the electronic states", "method": {"name": "r²SCAN, with Löwdin's projections of the states", "program": "our DFT code", "known_error": "In our tests on 61 crystals, our DFT code and VASP agreed within 0.05 eV on a centre and 1 point on a share nine times in ten, but another choice of orbitals often changes a share by 10 to 60% of itself, and typically moves a centre by 0.1 eV, or by 0.3 for an early metal's d and 0.7 for a metal's p."}, "notes": ["Our DFT code projects the states on free atoms' orbitals, made orthogonal by Löwdin's method, and our own script averages over energy, so counts and shares are approximate.", "A shell's centre is the mean energy of the middle 80% of its filled states, over all its element's atoms, and its marks are the means around their 10% and 90% points. Its count includes its share of the bonds, so a formally empty shell has one too.", "In our tests against measurement (in arXiv:1505.05245 and arXiv:2007.11150), r²SCAN put the d states of Zn and Cd 1.6 to 3.2 eV too high.", "Energies are from the Fermi level, and states are counted down to −12 eV, or −17 for Zn 3d and Al 3p. A shell may have gaps between its marks, so its centre is a mean and needn't be a level. Weight in a distant band can pull a mark far out, and the centre too.", "Densities of states are of both spins, and are converged to about 5%, except beside narrow peaks and in dips. Those at the Fermi level are averaged over about 0.1 eV, so beside a steep edge they take in its tail."], "caution": "Some of these results are doubtful; see the notes after them.", "values": {"filled_shells": {"Ag 4d": {"electrons_per_atom": 9.8, "centre_eV": -5.65, "lower_mark_eV": -7.1, "upper_mark_eV": -4.4}, "Zn 3d": {"electrons_per_atom": 10.0, "centre_eV": -7.94, "lower_mark_eV": -8.4, "upper_mark_eV": -7.2}, "Al 3p": {"electrons_per_atom": 3.0, "centre_eV": -3.92, "lower_mark_eV": -7.6, "upper_mark_eV": -0.8}}, "states_at_the_fermi_level_per_eV_per_atom": 0.2, "mean_states_per_eV_per_atom_in_ranges_from_the_fermi_level": {"−1.5 to 0 eV": 0.25, "−0.3 to 0 eV": 0.21, "0 to 0.3 eV": 0.19, "0 to 1.5 eV": 0.28}, "shares_at_the_fermi_level_percent": {"Al 3p": 18, "Ag 4d": 7, "Zn 3d": 1, "the rest": 74}, "states_at_the_fermi_level_per_eV_per_atom_of_its_element": {"Ag 4d": 0.031, "Zn 3d": 0.004, "Al 3p": 0.33}}, "structure": {"cell": {"a": 8.653, "c": 3.729}, "sites": [["Ag", "8h", 0.3355, 0.3355, 0], ["Zn", "8i", 0.3407, 0, 0], ["Al", "2a", 0, 0, 0]], "relaxed_in": "r²SCAN", "starting_structure": "a calculated one from the Alexandria database"}, "ground_state": {"method": "r²SCAN", "program": "our DFT code", "energy_above_hull_meV_per_atom": 34, "magnetic_order": "none"}, "notes_on_the_results": {"notes": ["Within 1.5 eV of the Fermi level the density of states, per eV and atom and averaged over about 0.1 eV, is highest (0.36) at +0.90 eV. Within 1.5 eV of the Fermi level it is lowest (0.19) at +0.20 eV.", "The rest of the states lies in shells that aren't named, such as most elements' outer s, or in no orbital, as between the atoms. At the Fermi level it is so large that the named shells are a poor description. Most metals' empty p shells aren't projected on, so their neighbours' counts and shares take in part of that weight."]}, "run_times": {"this_property": ["Our DFT code, r²SCAN single point with density of states (9 atoms, 10×10×10 k-mesh, 19×19×19 k-mesh for the density of states): 34 s on 16 vCPUs (AMD EPYC)."]}}